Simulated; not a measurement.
{"formula": "Sn2TeSe3", "space_group": "Pm", "property": "surface energy and band edges", "of": {"face": "(2 0 -1)", "terminations": ["Se, with Sn at 0.92 Å and Se at 1.45 Å beneath it as cut", "Se, with Sn at 0.90 Å and Te at 1.21 Å beneath it as cut"]}, "method": {"name": "r²SCAN+rVV10 on a slab, with HSE06 for the band edges that are marked so", "program": "dft", "known_error": "In our tests on ten faces, ionisation energies were on average 0.4 eV off in HSE06 and 0.8 in r²SCAN, and up to 1.1 and 1.7 too low (MgO), and seven faces' affinities 0.3 and 0.4 eV off on average, and up to 0.9 and 1.2; the surface energy is untested."}, "notes": ["Layers, chains or molecules can stay where the learned potential left them, with forces under the limit, so the outer atoms' moves are unsure.", "The cut isn't flat, but goes round some atoms.", "The cut breaks 1.7 Sn–Se (2.75 Å) and 1.7 Sn–Te (2.89 Å) bonds per nm², for the two new faces together.", "The slab's two sides differ, so its energy and stress are their means, and any pair of numbers is in the order of the terminations.", "The slab is bare and stoichiometric. A learned potential (PET-OMat) chose its cut and starting positions, from which r²SCAN+rVV10 relaxed it, with its middle held. A reconstruction may have been missed.", "The values leave out spin–orbit coupling."], "caution": "The crystal's structure or ground state is in some doubt; see the notes after the results.", "structure": {"cell": {"a": 6.366, "b": 3.909, "c": 6.744, "beta": 90.17}, "sites": [["Sn", "1a", 0, 0, 0], ["Sn", "1b", 0.0086, 0.5, 0.5063], ["Te", "1a", 0.7233, 0, 0.3393], ["Se", "1a", 0.2522, 0, 0.6741], ["Se", "1b", 0.2475, 0.5, 0.1677], ["Se", "1b", 0.7596, 0.5, 0.832]], "relaxed_in": "r²SCAN+rVV10", "starting_structure": "a calculated one from the Open Quantum Materials Database", "slab": {"atoms": 42, "thickness_A": 20.2, "surface_cell": {"a": 3.91, "b": 14.9, "gamma": 90.0}}}, "values": {"mean_surface_energy_J_per_m2": 0.27, "ionisation_energy_eV": [5.67, 5.37], "electron_affinity_eV": [5.56, 5.27], "ionisation_energy_hse06_eV": [5.88, 5.5], "electron_affinity_hse06_eV": [5.49, 5.1], "mean_tensile_surface_stress_averaged_over_directions_N_per_m": 0.3, "outer_atoms_move_out_from_slab_middle_A": [{"Se": -0.24}, {"Se": -0.12}]}, "ground_state": {"method": "r²SCAN+rVV10", "program": "dft", "energy_above_hull_meV_per_atom": 31, "magnetic_order": "none"}, "notes_on_the_results": {"notes": ["Another cut of this face gives 0.43 J/m², as the mean of its two sides.", "The remaining notes are on the crystal's structure and ground state.", "In r²SCAN+rVV10, a gap as narrow as this crystal's is often half the real one, or less."]}, "run_times": {"this_property": ["The learned potential PET-OMat, first guess at the structure, which DFT may not use (6 atoms): 13 s on 4 vCPUs (AMD EPYC).", "The learned potential PET-OMat, screening and relaxations of candidate slabs, 2 runs (at most 128 atoms): 1.9 min (1 face) and 2.2 min (13 faces) on 16 vCPUs.", "r²SCAN+rVV10 single point, 12 runs: from 16 s (6 atoms, 1,288 k-points) to 3.1 min (42 atoms, 56 k-points, cell with vacuum) on 16 vCPUs, summing to 15 min.", "r²SCAN+rVV10 single point, 2 runs (6 atoms): 30 s (240 k-points) and 33 s (192 k-points) on 4 vCPUs (Intel Xeon).", "r²SCAN+rVV10 relaxation in a fixed cell, 6 runs (cell with vacuum): from 41 s (30 atoms, 12 k-points, 7 steps) to 6.6 min (42 atoms, 30 k-points, 17 steps) on 16 vCPUs, summing to 14 min.", "r²SCAN+rVV10 single point with band energies, 2 runs (42 atoms, 56 k-points, bands at 21 k-points, cell with vacuum): 1.9 to 2.1 min each on 16 vCPUs (AMD EPYC).", "r²SCAN+rVV10 single point with band energies, 2 runs (6 atoms, bands at 1 k-point): 15 s (105 k-points) and 19 s (128 k-points) on 4 vCPUs (Intel Xeon).", "HSE06 single point with band energies (6 atoms, 105 k-points, bands at 5 k-points): 21 s on 16 vCPUs (AMD EPYC).", "HSE06 single point with band energies, 2 runs (6 atoms, 105 k-points): 41 s (bands at 13 k-points) and 44 s (bands at 14 k-points) on 16 vCPUs (AMD EPYC).", "HSE06 single point, 2 runs (30 atoms, 12 k-points, cell with vacuum): 2.9 to 4.0 min each on 16 vCPUs (AMD EPYC).", "Together these used 12 vCPU-hours.", "These runs were for 3 cuts of its faces together."]}}